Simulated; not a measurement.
{"formula": "V2WAl", "space_group": "P4/mmm", "property": "Bader charges", "method": {"name": "r²SCAN, with Bader's analysis of the density", "program": "our DFT code", "known_error": "In our tests on over 100 crystals, our DFT code's and VASP's mean charges of an element differed by 0.01 e in the median, and by about 0.3 e at most, in perchlorates, where our DFT code's match a calculation with all the electrons."}, "notes": ["A Bader charge is not an oxidation state: in a salt it's usually smaller, and in an alloy it also counts how the atoms share the space.", "Our own script averages the atoms' charges, and gives any maximum of the density on a bond between two like atoms of a non-metal or metalloid to those atoms.", "Electrons between the atoms, as in an electride, count as an atom's unless the density has a maximum there.", "The values leave out spin–orbit coupling.", "The remaining notes are on the crystal's structure and ground state.", "r²SCAN can give a metal moments that are too large, or that the real one lacks, and can choose the wrong order."], "structure": {"cell": {"a": 4.234, "c": 3.212}, "sites": [["V", "2e", 0, 0.5, 0.5], ["W", "1a", 0, 0, 0], ["Al", "1c", 0.5, 0.5, 0]], "relaxed_in": "r²SCAN", "starting_structure": "a calculated one from the Alexandria database"}, "values": {"mean_charges_e": {"V": 0.54, "W": -1.35, "Al": 0.27}, "mean_basin_volumes_Å3": {"V": 11.7, "W": 21.7, "Al": 12.4}}, "ground_state": {"method": "r²SCAN", "program": "our DFT code", "energy_above_hull_meV_per_atom": 51, "magnetic_order": "antiferromagnetic"}, "run_times": {"this_property": ["Our DFT code, r²SCAN single point with Bader charges (8 atoms, 1,792 k-points, spin-polarised): 37 s on 16 vCPUs (Intel Xeon)."]}}